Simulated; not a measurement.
{"formula": "LiBaUN3", "space_group": "P2_1/m", "property": "band gap", "method": {"name": "HSE06, without phonons or spin–orbit coupling, but for the values that name the coupling", "program": "dft", "known_error": "In our three tests on gaps that end in an empty f level, HSE06 without spin–orbit coupling lay 0 to 1.1 eV above the measured optical gap."}, "notes": ["HSE06's band edges were sought on its k-mesh, at points where the ground state's bands lie at or near their edges, and where its own levels pointed to a narrower gap. So a place that symmetry doesn't fix is usually taken from those bands, and is only rough.", "The change that spin–orbit coupling makes to the gap is from HSE06 made self-consistent with it.", "Coordinates of k are in the reciprocal axes of the conventional cell.", "The remaining notes are on the crystal's structure and ground state.", "In our tests against measurement, r²SCAN bound U₂N₃ too strongly, by 0.12 to 0.15 eV per atom, though it had UN's formation energy right."], "values": {"band_gap_eV": 2.31, "gap_type": "indirect", "valence_top_at": "zone-boundary point k = (0.5, 0, −0.5)", "conduction_bottom_at": "near k = (0.4, 0, −0.1)", "least_direct_gap_eV": 2.45, "least_direct_gap_at": "Γ", "band_gap_with_spin_orbit_eV": 2.2, "least_direct_gap_with_spin_orbit_eV": 2.33}, "structure": {"cell": {"a": 7.413, "b": 3.633, "c": 7.481, "beta": 107.86}, "sites": [["Li", "2e", 0.0922, 0.25, 0.0731], ["Ba", "2e", 0.7529, 0.25, 0.2095], ["U", "2e", 0.6587, 0.25, 0.6812], ["N", "2e", 0.3676, 0.25, 0.1514], ["N", "2e", 0.3701, 0.25, 0.5406], ["N", "2e", 0.9366, 0.25, 0.8028]], "relaxed_in": "r²SCAN", "starting_structure": "a calculated one from the Alexandria database"}, "ground_state": {"method": "r²SCAN", "program": "dft", "energy_above_hull_meV_per_atom": 61, "band_gap_eV": 1.15, "band_gap_with_spin_orbit_eV": 0.99, "magnetic_order": "none"}, "notes_on_the_results": {"notes": ["The remaining notes are on the crystal's structure and ground state.", "The crystal lies 61 meV per atom above another structure of this formula, one from our own calculations in space group Cmcm."]}, "run_times": {"this_property": ["HSE06 single point with band energies, 2 runs (12 atoms): 52 s (30 k-points, bands at 3 k-points) and 1.7 min (80 k-points, bands at 4 k-points) on 16 vCPUs (AMD EPYC).", "HSE06+SOC single point with band energies (12 atoms, 30 k-points, bands at 3 k-points): 4.8 min on 16 vCPUs (AMD EPYC).", "Together these used 2.0 vCPU-hours."]}}